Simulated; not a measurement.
{"formula": "SrPd5Ge3", "space_group": "Cmcm", "property": "optical response and colour of a metal", "method": {"name": "r²SCAN", "program": "dft", "known_error": "In our tests on 21 metals, its reflectance near 633 nm missed the measured one by 4 percentage points in the median, but by 19 to 28 in copper, TiN and AuAl₂, and in an earlier test by 38 in VN."}, "notes": ["The spectrum is that of independent particles, without local fields or spin–orbit coupling. The free electrons' damping isn't calculated, but taken as 0.1 eV. The transitions between bands are smeared by 0.1 eV, and their lifetimes, which would smooth peaks and dips, are left out.", "A reflectance is a flat surface's at normal incidence, and the colour is that of its mirror reflection in daylight. They and ε are means over polarisations. The film is free-standing and has that mean ε, and the sunlight is AM1.5G. The sphere is far smaller than the wavelength, and a value for a range is a mean over photon energy.", "The lowest plasmon is taken as the first energy at which ε₁ rises through zero with an ε₂ under 2, or under 5 if that zero is sharp. The strongest peak of energy loss can lie far higher. Over 8 eV ε₁ often grazes zero, so the plasmon can be many eV wide, and another zero could have counted. Its energy hasn't been tested against measurement."], "caution": "The crystal's structure or ground state is in some doubt; see the notes after the results.", "structure": {"cell": {"a": 3.964, "b": 12.974, "c": 12.843}, "sites": [["Sr", "4c", 0, 0.1557, 0.25], ["Pd", "4a", 0, 0, 0], ["Pd", "8f", 0, 0.2003, 0.5704], ["Pd", "8f", 0, 0.4477, 0.1441], ["Ge", "4c", 0, 0.8871, 0.25], ["Ge", "8f", 0, 0.3821, 0.5399]], "relaxed_in": "r²SCAN", "starting_structure": "a calculated one from the Alexandria database"}, "values": {"unscreened_plasma_energy_of_free_electrons_eV": 3.32, "least_unscreened_plasma_energy_over_polarisations_eV": 2.89, "polarisation_of_plasmon_and_onset": "along a", "lowest_plasmon_eV": 13.29, "interband_onset_eV": null, "reflectance_percent": {"450 nm": 51, "550 nm": 56, "633 nm": 57, "650 nm": 58}, "permittivity_at_633_nm": {"ε1": -4.5, "ε2": 16}, "interband_ε2": {"0.5 eV": 66, "0.75 eV": 52, "1 eV": 36, "1.25 eV": 32, "1.5 eV": 26, "2 eV": 16, "3 eV": 9.9, "5 eV": 5.6}, "plasmonic_quality_−ε1/ε2_at_633_nm": 0.29, "colour_CIELAB": {"L*": 79, "a*": -1, "b*": 4, "C*": 4}, "sunlight_absorbed_by_an_opaque_piece_percent": 39, "daylight_through_a_10_nm_film_percent": 29, "width_of_hyperbolic_range_eV": 0.0, "absorption_of_a_small_sphere_in_water_um2_per_um3": {"400 to 700 nm": 21, "700 to 1350 nm": 5.1}, "mean_interband_ε2_from_800_to_2500_nm": 41}, "ground_state": {"method": "r²SCAN", "program": "dft", "energy_above_hull_meV_per_atom": 27, "magnetic_order": "none"}, "notes_on_the_results": {"notes": ["The free electrons' plasma energy is 3.32 eV (3.8 along a, 2.9 along b and 3.2 along c). The plasmon is given for light polarised along a, where the crystal conducts best. That polarisation's ε₁ first rises through zero at 4.94 eV, but with an ε₂ of 5.0 that is too damped to count as a plasmon. The lowest zero that is sharp, or has little loss, is the plasmon at 13.29 eV.", "For light polarised along a, the ε₂ of the transitions between bands is already over 1 at 0.3 eV, the lowest energy that is looked at, so no onset is given. A clear window, in which it stays under 1 just above the plasmon, is looked for only where the plasmon lies under 5 eV.", "At 633 nm, by axis, ε is −5.1 + 16i along a, −8.6 + 13i along b and 0.20 + 17i along c. Depending on the polarisation, it reflects 57% along a, 63% along b and 51% along c, a contrast of 12 points.", "The absorption of a small sphere of it in water has no strong, clear peak between 0.5 and 5 eV, but rises to 61 μm² per μm³ by 5 eV. The sphere's plasmon needs ε₁ near −3.5 and a small ε₂.", "From 4.20 eV to 4.94 eV, ε₁ is negative for one polarisation and positive for another, and that is the widest of several such stretches. But to count as hyperbolic it has to be larger in size than ε₂ in both, and no such range is 0.05 eV wide. Within that stretch it comes nearest at 4.68 eV, where ε is −0.46 + 5.4i along a, 1.5 + 5.0i along b and 0.78 + 5.2i along c.", "The remaining notes are on the crystal's structure and ground state.", "The crystal lies 27 meV per atom above another structure of this formula, one built by analogy with a form of CePd₅Ge₃, in space group Pnma."]}, "run_times": {"this_property": ["r²SCAN single point with independent-particle optics (18 atoms, 192 k-points, 301 bands, k·p interpolation between the k-points): 1.9 min on 16 vCPUs (AMD EPYC)."]}}